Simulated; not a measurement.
{"material": "amorphous SiO₂/largely crystalline HfO₂ with an oxide layer of 50% Al and 50% Be, at 3.6×10¹⁴ cations/cm²", "family": "thinner and thicker dipole layers between amorphous silica and largely crystalline hafnia", "design": {"dopant": "Be", "codopant": "Al", "share": 50, "cations": 4}, "added_cations_1e14_per_cm2": {"Al": 1.81, "Be": 1.81}, "method": "Learned potentials made this structure. NEP89 quenched the two films, and PET-MAD relaxed them, and then, with every mass set to 25 u, melted the middle of the stack at 5000 K, held it at 3200 K for 4.5 ps, cooled it to 1400 K in 9 ps and then to 100 K, and relaxed it. r²SCAN at 500 eV (PAW, Γ point, dipole correction) then relaxed it for up to 12 steps, towards 0.12 eV/Å. Atoms tagged 0 stayed where the potentials put them, and those tagged 2 moved as one body. The undoped stacks' and crystalline oxides' values were calculated beforehand in the DFT code, with the same PAW files. A threshold shift is the vacuum step of a blank, which is the same stack with a layer of HfO₂, less this stack's. The blank's layer has as many cations as this one. What HSE06 adds to the blank is taken from a blank with eight. No cell was tested for whether bonds still join the silica to the hafnia.", "check_against_measurements": "At this dose the method failed its check. With La, Al and Y, mean shifts from the blank were 0.165 V off, where predicting no shift gives 0.166, though the three came out in the measured order. From the stack with no layer, which wasn't the check's zero, they were 0.05 V off. The measured values were interpolated or scaled from other doses, and the other elements and quantities are unchecked at this one. Measured with Al alone, in other stacks: +40 mV for each 10¹⁴/cm² (Suarez-Segovia et al., IEEE Electron Device Letters), and +0.12 V for 0.56 nm of its oxide (Zheng et al., IEEE Transactions on Electron Devices, 2022). No measured shift was compared for Be.", "limits": "There is no silicon channel, gate metal or fixed charge, and the layer was put at the interface by hand. The potentials have no explicit long-range electrostatics. PET-MAD's energies favour large dipoles more than r²SCAN's do, so it probably exaggerates differences between layers. The slab's free faces can set its gap. The melt's height is fixed by an assumed volume for each oxide, which the added thickness mostly repeats.", "note": "This is one small glass. Its step scatters from glass to glass by 0.6 to 1.2 V, depending on the layer, so only the mean of many is a prediction. A state's shares are as the DFT code divides it among the atoms, and another division would give other shares.", "zero_of_the_shifts": "The blank only adds HfO₂ to HfO₂, which should shift nothing, yet its vacuum step lies 0.21 ± 0.05 V from that of the stack with no layer, for an unknown cause. So the zero of these shifts is unsure by about that much, and those from the blank were mostly more negative than the measured ones.", "threshold_shift_of_all_cells_V": {"mean": 0.135, "standard_error": 0.071, "cells": 126, "mean_from_the_stack_with_no_layer": 0.341}, "r2SCAN": {"vacuum_step_hafnia_less_silica_eV": -1.463, "slab_gap_eV": 4.429, "highest_filled_state_shares": {"Si": 0.0, "O": 0.95, "Hf": 0.05, "Al": 0.0, "Be": 0.0}, "lowest_empty_state_shares": {"Si": 0.0, "O": 0.39, "Hf": 0.61, "Al": 0.0, "Be": 0.0}, "threshold_shift_V": -0.229, "largest_force_left_eV_per_angstrom": 0.08, "dopants": {"Al": {"effective_coordination_number": 4.37, "oxygen_bond_angstrom": 1.803, "share_of_its_oxygens_on_Si": 0.44, "share_of_its_oxygens_on_Hf": 0.78}, "Be": {"effective_coordination_number": 2.99, "oxygen_bond_angstrom": 1.552, "share_of_its_oxygens_on_Si": 0.33, "share_of_its_oxygens_on_Hf": 0.83}}, "Si_O_Si_bridges": 41, "oxygens_on_one_Si": 14, "O_O_bonds": 0}, "structure_from_the_learned_potentials": {"cell_angstrom": [10.5, 10.5, 27.0], "elements": "Si Si O O O Si O Si Si O O Si O O Si O O O O O O Si O O Si Si Si Si O O O Si O O O O Si O Si O O O O O Si O O O Si O O Si O Si O O Si O O O Si O Si O O O O O Si O Si O Hf O Hf O O O O O O O O O Hf Hf Hf Hf O O O O O O O Hf Hf Hf O O O O O Hf Hf O O O O Hf O Hf O O O Hf O Hf Hf O Hf O O Hf O O O O Hf Hf Hf O Hf O O O O O Hf O Hf O O O O O O Al O Al Be Be O", "tags": "110100111011100001001011010000100110001000000011011111000101111100111011111111111121212121222112112221222221222212122122121212212121112121111222111111111", "positions_angstrom": [[10.237, 4.25, 12.193], [5.705, 7.513, 9.371], [6.332, 1.3, 5.045], [4.776, 4.045, 15.001], [5.314, 8.679, 8.252], [4.929, 1.329, 5.899], [5.128, 2.308, 11.009], [7.841, 3.57, 10.353], [0.181, 7.79, 14.773], [9.841, 3.925, 6.772], [6.531, 4.333, 10.904], [5.71, 9.788, 13.275], [2.168, 2.894, 15.109], [1.359, 10.039, 5.292], [8.41, 9.022, 7.239], [3.289, 8.158, 5.472], [5.456, 6.79, 6.268], [9.028, 4.22, 11.192], [3.045, 9.826, 7.484], [9.927, 9.384, 6.81], [4.432, 6.604, 9.862], [8.284, 3.799, 7.234], [2.746, 2.343, 9.997], [0.106, 8.641, 16.16], [10.483, 0.13, 5.937], [9.101, 6.922, 12.561], [7.74, 1.018, 5.819], [6.879, 6.454, 6.963], [4.402, 2.863, 5.979], [0.426, 1.409, 6.807], [8.676, 1.231, 13.166], [3.821, 6.833, 6.251], [3.861, 0.31, 5.208], [6.399, 3.086, 13.303], [1.001, 3.601, 11.445], [8.003, 7.577, 6.634], [0.567, 2.962, 7.198], [3.082, 6.84, 7.729], [1.624, 3.493, 9.948], [7.867, 2.301, 6.806], [8.279, 9.181, 8.831], [9.19, 0.723, 5.066], [6.716, 6.516, 8.582], [3.444, 5.372, 5.624], [4.472, 10.071, 8.258], [1.948, 3.514, 6.624], [6.433, 0.199, 12.196], [4.161, 0.135, 9.796], [2.856, 9.693, 5.854], [7.719, 6.318, 13.101], [7.827, 1.98, 10.705], [3.392, 5.762, 8.912], [6.552, 8.24, 10.553], [7.905, 0.808, 11.829], [8.104, 3.951, 8.825], [0.556, 2.949, 8.816], [3.469, 4.04, 6.574], [9.56, 8.078, 13.648], [7.447, 10.14, 6.601], [6.581, 8.683, 14.164], [5.605, 3.524, 11.96], [3.314, 1.19, 12.355], [4.144, 5.107, 13.89], [10.356, 5.828, 12.621], [3.98, 4.497, 8.079], [5.157, 0.792, 7.432], [2.154, 5.043, 9.683], [8.613, 10.017, 11.18], [3.809, 1.41, 10.804], [7.414, 4.981, 6.538], [8.128, 8.713, 10.38], [9.007, 7.507, 11.04], [7.75, 6.881, 17.689], [2.114, 0.163, 17.828], [7.353, 1.695, 17.772], [10.284, 0.801, 15.838], [10.165, 3.383, 16.171], [4.868, 6.56, 14.036], [4.431, 5.296, 17.392], [5.79, 0.142, 17.766], [2.599, 5.322, 14.23], [7.355, 2.912, 15.844], [2.339, 9.613, 21.947], [6.96, 6.332, 15.962], [2.336, 2.929, 20.421], [0.506, 1.334, 17.735], [5.836, 8.178, 20.427], [6.235, 9.524, 16.174], [4.087, 6.775, 19.941], [5.778, 2.696, 18.33], [9.338, 9.61, 21.951], [7.586, 9.297, 20.134], [2.336, 1.553, 21.893], [9.156, 2.765, 18.286], [4.138, 1.883, 16.28], [4.089, 0.264, 21.518], [3.378, 8.489, 14.377], [0.898, 4.55, 15.002], [2.337, 6.804, 21.896], [0.587, 9.297, 20.131], [0.59, 6.776, 19.94], [4.382, 9.034, 12.771], [0.587, 4.047, 20.128], [5.837, 2.93, 20.421], [7.588, 0.263, 21.52], [2.335, 4.362, 21.948], [7.585, 6.777, 19.94], [10.473, 6.326, 15.496], [4.086, 1.526, 19.937], [7.587, 5.513, 21.52], [0.589, 1.525, 19.935], [9.337, 2.929, 20.421], [9.297, 5.453, 17.769], [5.838, 4.358, 21.95], [2.567, 10.235, 14.81], [4.087, 5.513, 21.522], [7.588, 1.525, 19.936], [3.374, 1.38, 14.366], [0.588, 5.513, 21.519], [9.338, 6.8, 21.894], [4.14, 7.114, 17.796], [4.087, 4.047, 20.133], [2.49, 2.705, 18.228], [9.337, 8.179, 20.425], [1.696, 5.065, 16.894], [4.09, 9.3, 20.13], [9.337, 1.549, 21.89], [10.097, 3.531, 13.657], [2.338, 8.18, 20.424], [3.882, 0.983, 17.996], [0.588, 0.264, 21.517], [5.26, 0.217, 14.578], [3.346, 3.807, 16.709], [9.442, 7.878, 18.36], [5.836, 9.607, 21.955], [5.945, 7.864, 18.276], [9.338, 4.36, 21.948], [2.251, 7.673, 18.2], [9.0, 2.062, 14.912], [9.464, 0.168, 18.14], [0.466, 6.784, 17.647], [5.838, 1.547, 21.888], [7.588, 4.047, 20.131], [5.834, 6.798, 21.896], [4.399, 8.397, 16.16], [1.611, 7.812, 14.062], [7.941, 8.616, 16.6], [9.288, 9.843, 16.588], [4.341, 4.45, 12.42], [6.627, 6.861, 14.329], [9.46, 3.994, 17.393], [6.222, 3.344, 14.815], [7.812, 0.472, 16.035]]}, "structure_after_r2SCAN": {"cell_angstrom": [10.5, 10.5, 27.0], "elements": "Si Si O O O Si O Si Si O O Si O O Si O O O O O O Si O O Si Si Si Si O O O Si O O O O Si O Si O O O O O Si O O O Si O O Si O Si O O Si O O O Si O Si O O O O O Si O Si O Hf O Hf O O O O O O O O O Hf Hf Hf Hf O O O O O O O Hf Hf Hf O O O O O Hf Hf O O O O Hf O Hf O O O Hf O Hf Hf O Hf O O Hf O O O O Hf Hf Hf O Hf O O O O O Hf O Hf O O O O O O Al O Al Be Be O", "tags": "110100111011100001001011010000100110001000000011011111000101111100111011111111111121212121222112112221222221222212122122121212212121112121111222111111111", "positions_angstrom": [[10.256, 4.228, 12.128], [5.7, 7.509, 9.368], [6.332, 1.3, 5.045], [4.81, 4.14, 14.928], [5.314, 8.679, 8.252], [4.929, 1.329, 5.899], [5.141, 2.314, 10.931], [7.843, 3.545, 10.334], [0.134, 7.84, 14.625], [9.841, 3.925, 6.772], [6.554, 4.327, 10.906], [5.653, 9.796, 13.113], [2.129, 2.957, 14.939], [1.359, 10.039, 5.292], [8.41, 9.022, 7.239], [3.289, 8.158, 5.472], [5.456, 6.79, 6.268], [9.059, 4.192, 11.13], [3.045, 9.826, 7.484], [9.927, 9.384, 6.81], [4.431, 6.598, 9.862], [8.284, 3.799, 7.234], [2.784, 2.376, 9.893], [0.027, 8.706, 15.99], [10.483, 0.13, 5.937], [9.112, 6.887, 12.454], [7.74, 1.018, 5.819], [6.879, 6.454, 6.963], [4.402, 2.863, 5.979], [0.426, 1.409, 6.807], [8.688, 1.226, 13.062], [3.821, 6.833, 6.251], [3.861, 0.31, 5.208], [6.387, 3.053, 13.257], [1.043, 3.575, 11.43], [8.003, 7.577, 6.634], [0.567, 2.962, 7.198], [3.082, 6.84, 7.729], [1.639, 3.498, 9.916], [7.867, 2.301, 6.806], [8.279, 9.181, 8.831], [9.19, 0.723, 5.066], [6.716, 6.516, 8.582], [3.444, 5.372, 5.624], [4.472, 10.071, 8.258], [1.948, 3.514, 6.624], [6.411, 0.238, 12.091], [4.159, 0.127, 9.776], [2.856, 9.693, 5.854], [7.741, 6.274, 13.002], [7.848, 1.946, 10.62], [3.391, 5.764, 8.908], [6.556, 8.218, 10.557], [7.907, 0.782, 11.746], [8.104, 3.951, 8.825], [0.556, 2.949, 8.816], [3.469, 4.04, 6.574], [9.52, 8.097, 13.49], [7.447, 10.14, 6.601], [6.546, 8.708, 13.988], [5.598, 3.504, 11.916], [3.282, 1.214, 12.24], [4.145, 5.146, 13.797], [10.386, 5.81, 12.548], [3.98, 4.497, 8.079], [5.157, 0.792, 7.432], [2.138, 5.058, 9.665], [8.615, 9.954, 11.182], [3.815, 1.432, 10.718], [7.414, 4.981, 6.538], [8.131, 8.671, 10.353], [9.028, 7.439, 10.923], [7.646, 6.925, 17.516], [2.0, 0.261, 17.608], [7.235, 1.734, 17.595], [10.201, 0.817, 15.652], [10.195, 3.357, 16.105], [4.86, 6.599, 13.802], [4.356, 5.372, 17.259], [5.665, 0.184, 17.574], [2.628, 5.372, 14.253], [7.346, 3.004, 15.77], [2.209, 9.674, 21.759], [6.848, 6.406, 15.794], [2.207, 2.99, 20.233], [0.385, 1.438, 17.533], [5.706, 8.239, 20.239], [6.134, 9.522, 16.029], [3.957, 6.835, 19.753], [5.643, 2.745, 18.14], [9.208, 9.67, 21.764], [7.456, 9.357, 19.946], [2.206, 1.614, 21.706], [9.017, 2.832, 18.126], [4.082, 1.935, 16.093], [3.959, 0.324, 21.331], [3.311, 8.536, 14.165], [0.854, 4.605, 14.907], [2.207, 6.864, 21.709], [0.457, 9.357, 19.943], [0.46, 6.836, 19.752], [4.338, 9.056, 12.56], [0.457, 4.107, 19.941], [5.707, 2.99, 20.234], [7.458, 0.323, 21.332], [2.205, 4.422, 21.76], [7.456, 6.837, 19.753], [10.413, 6.38, 15.348], [3.956, 1.586, 19.75], [7.458, 5.574, 21.332], [0.46, 1.585, 19.748], [9.207, 2.99, 20.233], [9.182, 5.495, 17.557], [5.708, 4.418, 21.762], [2.46, 10.25, 14.613], [3.957, 5.574, 21.334], [7.458, 1.586, 19.749], [3.285, 1.399, 14.234], [0.458, 5.573, 21.331], [9.208, 6.86, 21.706], [4.018, 7.181, 17.614], [3.958, 4.108, 19.945], [2.414, 2.775, 18.043], [9.207, 8.24, 20.237], [1.618, 5.125, 16.782], [3.96, 9.36, 19.942], [9.207, 1.61, 21.702], [10.057, 3.539, 13.591], [2.208, 8.24, 20.236], [3.772, 1.047, 17.813], [0.458, 0.324, 21.329], [5.143, 0.179, 14.429], [3.311, 3.876, 16.545], [9.333, 7.926, 18.178], [5.707, 9.668, 21.768], [5.826, 7.948, 18.069], [9.208, 4.42, 21.76], [2.135, 7.751, 18.033], [8.938, 2.096, 14.782], [9.344, 0.257, 17.947], [0.372, 6.841, 17.492], [5.708, 1.608, 21.701], [7.458, 4.108, 19.943], [5.704, 6.859, 21.708], [4.284, 8.409, 15.954], [1.558, 7.809, 13.901], [7.867, 8.659, 16.425], [9.193, 9.894, 16.412], [4.306, 4.403, 12.362], [6.596, 6.897, 14.143], [9.344, 4.031, 17.214], [6.207, 3.408, 14.748], [7.698, 0.519, 15.861]]}, "run_times": ["melt and quench of 2 cells with the learned potential PET-MAD, 64 runs (153 atoms): 2,022 to 5,559 s each on 4 vCPUs (AMD EPYC, Intel Xeon).", "r²SCAN relaxation, 128 runs (153 atoms): 87 to 717 s each on 16 vCPUs (AMD EPYC, Intel Xeon).", "HSE06 single point, 4 runs (153 atoms): 352 to 826 s each on 16 vCPUs (AMD EPYC, Intel Xeon)."]}